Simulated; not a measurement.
{"formula": "Bi2FeTiO6", "space_group": "P1", "property": "effective masses", "method": {"name": "r²SCAN+U without spin–orbit coupling or phonons, as the bare bands' conductivity masses, averaged over each edge's carriers at 300 K", "program": "The DFT code and BoltzTraP2 26.3.1"}, "notes": ["A carrier's mass is the harmonic mean over directions.", "The distance to the next band is the least at one k-point, among the states within 0.1 eV of the edge.", "Spin–orbit coupling on its heavy atoms can change the masses markedly.", "The moments are held in their order, which a real crystal may have lost at 300 K. Another order, even of nearly the same energy, can halve or double a heavy mass.", "Values are capped at 50 mₑ. A heavier mass is only rough, and the interpolation's noise can make it far too light.", "These masses can depend strongly on the U, and with the same U two codes differed by a quarter in one of our tests. Real carriers in such a crystal may hop as small polarons, which are left out.", "The remaining notes are on the crystal's structure and ground state.", "In our tests on oxides, the gap in r²SCAN with a U missed measured ones by 0.5 eV on average, and was about as often too wide as too narrow.", "With spin–orbit coupling a gap in r²SCAN+U is usually too narrow, so it needn't be nearer the real one than the gap without.", "r²SCAN+U can choose the wrong magnetic order, or give one to a crystal that really has none.", "With a U, an order of the d orbitals can distort a crystal far more than it really does."], "caution": "Some of these results are doubtful; see the notes after them.", "values": {"electron_mass_mₑ": 0.97, "electron_masses_by_direction_mₑ": {"at 19° from [011]": 0.68, "at 18° from [01−1]": 0.91, "at 26° from the normal to the bc plane": 1.9}, "electron_density_of_states_mass_mₑ": 1.0, "effective_density_of_conduction_states_at_300_K_per_cm3": 2.5e+19, "distance_to_the_next_conduction_band_of_its_spin_eV": 0.09, "hole_mass_mₑ": 11, "hole_masses_by_direction_mₑ": {"at 18° from the normal to the bc plane": 5.7, "at 18° from [01−1]": 11, "at 2° from [011]": "over 50"}, "hole_density_of_states_mass_mₑ": 9.5, "effective_density_of_valence_states_at_300_K_per_cm3": 7.4e+20, "distance_to_the_next_valence_band_of_its_spin_eV": 0.95}, "structure": {"cell": {"a": 5.575, "b": 5.648, "c": 5.658, "alpha": 92.71, "beta": 118.37, "gamma": 118.22}, "sites": [["Bi", "1a", 0, 0, 0], ["Bi", "1a", 0.0176, 0.5134, 0.508], ["Fe", "1a", 0.4565, 0.2314, 0.674], ["Ti", "1a", 0.4457, 0.7281, 0.164], ["O", "1a", 0.3072, 0.3964, 0.8501], ["O", "1a", 0.3477, 0.4745, 0.3561], ["O", "1a", 0.47, 0.0343, 0.3543], ["O", "1a", 0.4699, 0.9193, 0.8536], ["O", "1a", 0.901, 0.8903, 0.3372], ["O", "1a", 0.9512, 0.5729, 0.8694]], "relaxed_in": "r²SCAN+U (U = 2.5 eV on Fe and 1.4 eV on Ti)", "starting_structure": "a calculated one from the Materials Project"}, "ground_state": {"method": "r²SCAN+U", "program": "dft", "energy_above_hull_meV_per_atom": 39, "magnetic_order": "antiferromagnetic"}, "notes_on_the_results": {"notes": ["Holes: 5.69 mₑ at 18° from the normal to the bc plane, 11.3 at 18° from [01−1] and 250 at 2° from [011], with a harmonic mean of 11.2. Their density-of-states mass, with all bands and valleys, is 9.55 mₑ. At the edge's own wavevector, the next band of its spin lies 1.28 eV lower. Among the states within 0.1 eV of the edge, that vertical distance falls to about 0.95 eV.", "The magnetic cell is twice as large as the crystal's primitive cell. That folds the bands, so the next band can be the same one, brought from another wavevector.", "The remaining notes are on the crystal's structure and ground state.", "The crystal's relaxation began in space group R3 with 10 atoms in the primitive cell, and didn't keep that symmetry."], "on_the_method": {"known_error": "We have no test on magnets or on bands as narrow as its holes', whose masses depend strongly on the functional and the U, and whose real carriers often hop as small polarons."}}, "run_times": {"this_property": ["r²SCAN+U single point with band energies, 5 runs (20 atoms, 200 k-points, spin-polarised): from 69 s (bands at 101 k-points) to 2.2 min (bands at 320 k-points) on 16 vCPUs (AMD EPYC), summing to 8.8 min.", "BoltzTraP2, band interpolation and Boltzmann transport (20 atoms, 12 bands, 635 irreducible k-points): 9 s on 4 vCPUs (Intel Xeon).", "Together these used 2.3 vCPU-hours."]}}